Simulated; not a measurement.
{"formula": "Os2Si3", "space_group": "Pbcn", "property": "an error bar on a formation energy", "method": {"name": "BEEF-vdW's ensemble, starting from the crystal as relaxed in r²SCAN", "program": "VASP 6.6.1", "settings": {"compare": "elements"}, "run_in": "BEEF-vdW", "as_run": ["Energies in BEEF-vdW, by VASP. Each spread is one standard deviation over its ensemble of functionals, with the structures and densities held.", "The crystal was relaxed again in BEEF-vdW, without spin, as its ground state had no moments, and its volume grew by 1.5%."], "by_quantity": ["formation energy: BEEF-vdW, with its ensemble's spread"], "in_general": "The crystal, its elements and competing phases are relaxed in BEEF-vdW, which has an ensemble of variants (Wellendorff et al., 2012). All variants are GGAs with the same dispersion, so their spread misses shared errors. Of our 124 nonmagnetic compounds, 65% had a measured enthalpy within one spread. BEEF-vdW's formation enthalpies averaged 0.18 eV per atom too shallow for insulators, 0.12 for carbides, nitrides and borides, and about right for intermetallics. VASP gives the energies, their parts, forces and stresses, and ASE makes the ensemble's members from the parts. Our own scripts step the structures to their minima, take differences between phases, and work out the members' spread and shares."}, "notes": ["Energies in BEEF-vdW, by VASP. Each spread is one standard deviation over its ensemble of functionals, with the structures and densities held.", "It wasn't set against any competing phase."], "structure": {"cell": {"a": 11.188, "b": 8.963, "c": 5.591}, "sites": [["Os", "4c", 0, 0.0374, 0.25], ["Os", "4c", 0, 0.577, 0.25], ["Os", "8d", 0.2449, 0.1871, 0.2377], ["Si", "8d", 0.0742, 0.2048, 0.9427], ["Si", "8d", 0.1324, 0.3965, 0.397], ["Si", "8d", 0.1804, 0.0636, 0.5895]], "relaxed_in": "r²SCAN", "starting_structure": "a calculated one from the Materials Project"}, "values": {"formation_energy_in_BEEF-vdW_in_eV_per_atom": -0.406, "spread_of_the_formation_energy_over_BEEF-vdW's_ensemble_in_eV_per_atom": 0.148}, "notes_on_the_results": {"notes": ["The crystal was relaxed again in BEEF-vdW, without spin, as its ground state had no moments, and its volume grew by 1.5%.", "Formation energy: −0.406 eV per atom, with a spread of 0.148, from hcp Os (space group P6_3/mmc) and Si (space group Fd-3m)."], "on_the_method": {"uncertainty_of_the_calculation": {"formation energy": "0.15 eV per atom"}}}, "run_times": {"this_calculation": ["VASP, BEEF-vdW single point, 2 runs (40 atoms): 95 s (8 k-points, light settings) and 4.6 min (32 k-points) on 32 vCPUs (AMD EPYC).", "The learned potential PET-OMat, finite-difference Hessian to precondition DFT's relaxation (40 atoms): 10 s on 4 vCPUs (AMD EPYC).", "VASP, BEEF-vdW relaxation (40 atoms, 24 k-points, 4 steps): 11 min on 32 vCPUs (AMD EPYC).", "VASP, BEEF-vdW single point with its error ensemble (40 atoms, 32 k-points): 4.6 min on 32 vCPUs (AMD EPYC).", "VASP, BEEF-vdW single point with its error ensemble, 2 runs (2 atoms): 25 s (8×8×8 k-mesh) and 30 s (4,332 k-points) on 16 vCPUs.", "Together these used 12 vCPU-hours."]}}